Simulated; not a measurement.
{"material": "amorphous SiO₂/largely crystalline HfO₂ with an oxide layer of 75% Tb and 25% P", "family": "dipole layers between amorphous silica and largely crystalline hafnia", "design": {"dopant": "Tb", "codopant": "P", "share": 25}, "added_cations_1e14_per_cm2": {"P": 1.81, "Tb": 5.44}, "method": "Learned potentials made this structure. NEP89 quenched the two films, and PET-MAD relaxed them, and then, with every mass set to 25 u, melted the middle of the stack at 5000 K, held it at 3200 K for 4.5 ps, cooled it to 1400 K in 9 ps and then to 100 K, and relaxed it. r²SCAN in our DFT code at 500 eV (PAW, Γ point, dipole correction) then relaxed it for up to 12 steps, towards 0.12 eV/Å. Atoms tagged 0 stayed where the potentials put them, and those tagged 2 moved as one body. The undoped stacks' and crystalline oxides' values were calculated beforehand in our DFT code, with the same PAW files. A threshold shift is the vacuum step of a blank, which is the same stack with a layer of HfO₂, less this stack's. The learned potential is poor for open 4f shells, so it melted Y in place of Tb, and only the DFT relaxation tells the two apart. There Tb is trivalent, with its 4f electrons held in the core, so their levels are left out of the gap. In trials with P alone, no chain of bonds joined the silica to the hafnia in 3 of 16 cells. The shift of such a cell is that of two separate faces with the oxide between them, and not of a bonded gate stack.", "check_against_measurements": "This method missed its check: for six elements, differences between mean shifts were 0.32 V off, where 0.25 was allowed and predicting no change gives 0.44. That supports a large change's direction, and not its size. The other quantities are unchecked. No measured shift was compared for P. No measured shift was compared for Tb.", "limits": "There is no silicon channel, gate metal or fixed charge, and the layer was put at the interface by hand. The potentials have no explicit long-range electrostatics. PET-MAD's energies favour large dipoles more than r²SCAN's do, so it probably exaggerates differences between layers. The slab's free faces can set its gap. The melt's height is fixed by an assumed volume for each oxide, which the added thickness mostly repeats.", "note": "This is one small glass. Its step scatters from glass to glass by 0.6 to 1.2 V, depending on the layer, so only the mean of many is a prediction. A state's shares are as our DFT code divides it among the atoms, and another division would give other shares.", "caution": "Some of these results are doubtful; see the notes after them.", "zero_of_the_shifts": "The blank only adds HfO₂ to HfO₂, which should shift nothing, yet its vacuum step lies 0.26 ± 0.05 V from that of the stack with no layer, for an unknown cause. So the zero of these shifts is unsure by about that much, and those from the blank were mostly more negative than the measured ones.", "threshold_shift_of_all_cells_V": {"mean": -0.314, "standard_error": 0.079, "cells": 126, "mean_from_the_stack_with_no_layer": -0.048}, "r2SCAN": {"vacuum_step_hafnia_less_silica_eV": -0.947, "slab_gap_eV": 4.167, "highest_filled_state_shares": {"O": 0.96, "Si": 0.03, "Hf": 0.0, "P": 0.0, "Tb": 0.02}, "lowest_empty_state_shares": {"O": 0.45, "Si": 0.0, "Hf": 0.54, "P": 0.0, "Tb": 0.01}, "threshold_shift_V": 0.493, "largest_force_left_eV_per_angstrom": 0.323, "dopants": {"P": {"effective_coordination_number": 3.99, "oxygen_bond_angstrom": 1.538, "share_of_its_oxygens_on_Si": 0.0, "share_of_its_oxygens_on_Hf": 0.88}, "Tb": {"effective_coordination_number": 5.4, "oxygen_bond_angstrom": 2.285, "share_of_its_oxygens_on_Si": 0.45, "share_of_its_oxygens_on_Hf": 0.59}}, "Si_O_Si_bridges": 42, "oxygens_on_one_Si": 12, "O_O_bonds": 0}, "structure_from_the_learned_potentials": {"cell_angstrom": [10.5, 10.5, 30.0], "elements": "O O Si Si Si O O O Si O O Si O O Si O Si O Si Si O O O O O Si O Si O O O O Si O Si Si O O Si O O O O Si O O O O O O Si O O Si O O O O O O Si O Si O Si Si O O O Si Si O O O O O O O Hf O O Hf O Hf O Hf Hf O Hf O Hf Hf O O Hf O O O Hf O O O O O O Hf O O Hf O O Hf O O Hf O Hf O Hf O Hf Hf Hf O Hf O Hf O O O Hf O O O O O O O O O Hf O O Hf P O Tb Tb O O O Tb O O O O O Tb Tb O Tb O O O O P", "tags": "1110001110011001101110100001111000000010001001111010111100111110101110002211112111212211122112112221222112211121111121111221221112121211221111121111111111111111111111", "positions_angstrom": [[5.528, 10.482, 11.221], [8.214, 9.101, 10.932], [0.919, 6.526, 11.307], [5.177, 0.056, 7.059], [10.236, 8.836, 7.445], [8.065, 0.122, 8.758], [2.999, 4.676, 14.403], [2.332, 10.173, 10.39], [6.958, 3.124, 11.015], [1.141, 4.42, 7.839], [4.697, 5.555, 5.878], [1.475, 4.921, 13.856], [9.404, 0.789, 10.856], [2.021, 5.082, 5.474], [1.091, 3.98, 6.272], [1.4, 8.02, 11.657], [4.969, 9.705, 12.553], [6.965, 6.523, 7.022], [9.035, 10.008, 9.904], [4.868, 4.943, 9.743], [1.147, 6.24, 9.734], [5.476, 10.496, 8.622], [8.152, 6.631, 9.482], [4.266, 1.364, 6.66], [8.49, 2.088, 7.029], [3.159, 6.142, 6.004], [2.283, 10.496, 5.688], [5.395, 0.942, 9.9], [1.655, 5.525, 12.319], [1.463, 2.18, 10.658], [5.085, 6.394, 10.546], [9.384, 10.019, 6.649], [2.674, 8.983, 6.202], [4.204, 9.258, 6.78], [2.622, 1.268, 6.672], [8.585, 3.684, 6.686], [8.774, 4.814, 7.866], [2.877, 6.382, 7.591], [2.415, 1.221, 9.828], [6.706, 0.15, 6.453], [2.934, 7.616, 5.32], [1.292, 8.655, 7.034], [0.891, 10.37, 12.606], [8.154, 0.487, 7.18], [1.854, 2.555, 6.094], [9.79, 6.265, 11.603], [3.272, 4.749, 9.523], [7.534, 6.143, 15.896], [5.578, 4.019, 10.888], [9.471, 7.399, 7.252], [4.564, 5.023, 14.627], [7.084, 4.106, 6.095], [7.324, 6.366, 12.035], [10.348, 10.008, 13.874], [6.616, 2.009, 9.864], [5.592, 8.215, 12.463], [10.009, 3.853, 5.839], [5.543, 4.683, 8.242], [3.375, 9.568, 12.69], [8.194, 4.222, 10.712], [8.361, 5.846, 10.866], [5.077, 5.828, 13.292], [2.007, 9.509, 11.803], [2.164, 1.002, 8.232], [5.687, 6.66, 12.049], [2.068, 5.464, 8.655], [9.324, 8.77, 13.691], [3.976, 1.702, 9.982], [7.341, 2.31, 12.326], [8.352, 6.4, 7.884], [6.032, 5.204, 6.768], [10.206, 9.215, 9.026], [9.35, 3.322, 23.035], [1.844, 10.182, 22.416], [1.852, 4.872, 17.214], [1.574, 10.475, 19.053], [4.636, 5.853, 16.015], [5.173, 8.385, 16.946], [3.287, 8.583, 22.865], [7.752, 9.651, 17.492], [10.076, 1.293, 16.999], [3.1, 5.149, 18.87], [9.929, 8.666, 24.68], [5.943, 3.802, 21.789], [1.875, 1.588, 24.341], [3.056, 1.546, 22.678], [6.034, 6.62, 17.231], [9.971, 6.582, 18.764], [7.759, 4.04, 15.623], [4.104, 3.364, 22.831], [8.662, 1.403, 22.83], [0.364, 0.034, 20.691], [10.349, 8.515, 20.466], [6.786, 4.738, 23.576], [5.833, 0.007, 21.752], [2.129, 1.613, 17.1], [9.741, 7.016, 22.794], [7.188, 7.729, 24.606], [5.912, 6.602, 23.655], [3.498, 8.029, 20.931], [9.855, 10.157, 22.54], [1.48, 3.538, 22.542], [1.956, 8.634, 24.495], [6.776, 1.943, 22.064], [10.324, 8.754, 17.428], [0.601, 6.909, 24.255], [1.698, 6.798, 22.556], [5.549, 3.722, 14.861], [0.715, 3.153, 17.317], [2.021, 6.801, 18.928], [1.868, 5.013, 24.564], [3.154, 1.289, 19.122], [7.348, 1.985, 16.164], [9.448, 0.854, 13.766], [8.267, 0.968, 17.779], [4.42, 1.145, 20.772], [8.695, 5.226, 22.796], [4.77, 6.306, 18.887], [0.806, 3.34, 20.636], [0.619, 6.086, 14.721], [0.806, 6.763, 20.531], [2.998, 5.159, 22.856], [0.487, 3.371, 24.236], [7.318, 7.027, 18.875], [8.358, 8.526, 23.201], [9.871, 1.406, 24.523], [5.468, 7.47, 20.558], [10.16, 5.118, 21.012], [9.945, 1.789, 21.237], [7.354, 10.319, 23.199], [8.866, 8.523, 18.797], [9.891, 5.196, 24.576], [1.959, 1.613, 20.905], [5.372, 8.374, 22.418], [7.38, 6.974, 22.12], [4.976, 5.691, 21.808], [3.917, 6.749, 23.916], [4.283, 0.007, 23.103], [7.067, 2.255, 18.974], [9.193, 0.018, 19.428], [1.05, 10.37, 16.978], [2.22, 3.205, 19.044], [4.821, 2.403, 17.732], [0.663, 10.256, 24.129], [5.892, 3.148, 18.54], [2.625, 8.75, 16.93], [7.802, 0.097, 12.439], [10.467, 2.182, 12.191], [4.158, 10.139, 18.391], [5.148, 3.724, 19.781], [8.517, 4.492, 13.962], [8.964, 6.568, 13.984], [0.847, 9.838, 15.105], [9.413, 4.109, 16.764], [2.336, 5.053, 20.76], [7.636, 4.499, 21.042], [4.15, 10.43, 15.929], [8.623, 4.929, 19.076], [5.426, 1.544, 15.307], [0.755, 3.502, 13.782], [1.029, 6.941, 16.941], [6.453, 9.251, 20.338], [6.559, 4.359, 17.774], [10.14, 3.257, 19.0], [5.767, 0.038, 13.691], [4.038, 9.409, 17.046]]}, "structure_after_r2SCAN": {"cell_angstrom": [10.5, 10.5, 30.0], "elements": "O O Si Si Si O O O Si O O Si O O Si O Si O Si Si O O O O O Si O Si O O O O Si O Si Si O O Si O O O O Si O O O O O O Si O O Si O O O O O O Si O Si O Si Si O O O Si Si O O O O O O O Hf O O Hf O Hf O Hf Hf O Hf O Hf Hf O O Hf O O O Hf O O O O O O Hf O O Hf O O Hf O O Hf O Hf O Hf O Hf Hf Hf O Hf O Hf O O O Hf O O O O O O O O O Hf O O Hf P O Tb Tb O O O Tb O O O O O Tb Tb O Tb O O O O P", "tags": "1110001110011001101110100001111000000010001001111010111100111110101110002211112111212211122112112221222112211121111121111221221112121211221111121111111111111111111111", "positions_angstrom": [[5.6, 10.557, 11.191], [8.31, 9.161, 10.959], [0.923, 6.324, 11.246], [5.177, 0.056, 7.059], [10.236, 8.836, 7.445], [8.065, 0.122, 8.758], [3.05, 4.775, 14.022], [2.46, 9.982, 10.247], [6.984, 3.147, 10.966], [1.141, 4.42, 7.839], [4.697, 5.555, 5.878], [1.453, 4.87, 13.79], [9.373, 0.935, 10.784], [2.021, 5.082, 5.474], [1.091, 3.98, 6.272], [1.816, 7.605, 11.621], [5.024, 9.718, 12.468], [6.965, 6.523, 7.022], [9.076, 10.079, 9.904], [4.873, 4.964, 9.734], [1.041, 6.171, 9.655], [5.476, 10.496, 8.622], [8.096, 6.656, 9.456], [4.266, 1.364, 6.66], [8.49, 2.088, 7.029], [3.159, 6.142, 6.004], [2.283, 10.496, 5.688], [5.394, 0.978, 9.872], [1.286, 5.009, 12.13], [1.445, 1.98, 10.749], [5.099, 6.43, 10.49], [9.384, 10.019, 6.649], [2.674, 8.983, 6.202], [4.204, 9.258, 6.78], [2.622, 1.268, 6.672], [8.585, 3.684, 6.686], [8.774, 4.814, 7.866], [2.877, 6.382, 7.591], [2.415, 1.097, 9.846], [6.706, 0.15, 6.453], [2.934, 7.616, 5.32], [1.292, 8.655, 7.034], [0.786, 9.858, 12.179], [8.154, 0.487, 7.18], [1.854, 2.555, 6.094], [9.78, 6.386, 11.491], [3.264, 4.782, 9.559], [7.518, 6.036, 15.316], [5.618, 4.069, 10.888], [9.471, 7.399, 7.252], [4.576, 5.028, 14.445], [7.084, 4.106, 6.095], [7.34, 6.331, 11.967], [10.489, 9.924, 13.595], [6.595, 2.07, 9.805], [5.738, 8.283, 12.311], [10.009, 3.853, 5.839], [5.543, 4.683, 8.242], [3.436, 9.496, 12.571], [8.26, 4.215, 10.639], [8.377, 5.843, 10.8], [5.113, 6.013, 13.265], [2.13, 9.222, 11.627], [2.164, 1.002, 8.232], [5.732, 6.722, 11.97], [2.068, 5.464, 8.655], [9.234, 8.886, 13.678], [3.949, 1.68, 9.996], [7.402, 2.364, 12.29], [8.352, 6.4, 7.884], [6.032, 5.204, 6.768], [10.206, 9.215, 9.026], [9.733, 3.376, 22.461], [2.227, 10.237, 21.842], [1.923, 4.915, 16.653], [1.936, 10.565, 18.486], [4.576, 5.631, 15.962], [5.342, 8.338, 16.237], [3.67, 8.637, 22.291], [7.968, 9.669, 16.994], [10.349, 1.259, 16.383], [3.36, 5.223, 18.139], [10.312, 8.72, 24.106], [6.34, 3.836, 21.276], [2.258, 1.642, 23.767], [3.439, 1.6, 22.104], [6.225, 6.618, 16.799], [10.127, 6.685, 18.237], [7.862, 3.932, 15.063], [4.487, 3.419, 22.257], [9.044, 1.457, 22.257], [0.691, 0.108, 20.109], [10.658, 8.586, 19.946], [7.168, 4.793, 23.002], [6.238, 0.023, 21.194], [2.384, 1.767, 16.486], [10.124, 7.07, 22.22], [7.57, 7.783, 24.032], [6.295, 6.657, 23.081], [3.892, 8.121, 20.363], [10.238, 10.212, 21.966], [1.863, 3.592, 21.968], [2.339, 8.688, 23.921], [7.146, 1.973, 21.499], [10.559, 8.952, 17.048], [0.984, 6.963, 23.681], [2.081, 6.852, 21.982], [5.566, 3.732, 14.5], [0.876, 3.184, 16.388], [2.224, 6.816, 18.393], [2.25, 5.067, 23.99], [3.555, 1.34, 18.614], [7.472, 1.915, 15.612], [9.786, 0.9, 13.509], [8.568, 0.966, 17.205], [4.82, 1.143, 20.194], [9.078, 5.28, 22.222], [5.02, 6.367, 18.436], [1.292, 3.422, 19.988], [0.656, 6.175, 14.395], [1.1, 6.798, 20.032], [3.381, 5.213, 22.282], [0.87, 3.425, 23.662], [7.484, 7.071, 18.33], [8.74, 8.58, 22.627], [10.254, 1.46, 23.949], [5.848, 7.476, 20.02], [10.514, 5.13, 20.436], [10.338, 1.867, 20.666], [7.737, 10.373, 22.625], [9.06, 8.618, 18.381], [10.274, 5.251, 24.002], [2.342, 1.657, 20.338], [5.754, 8.428, 21.844], [7.769, 7.015, 21.559], [5.374, 5.756, 21.256], [4.3, 6.803, 23.342], [4.666, 0.061, 22.529], [7.496, 2.337, 18.424], [9.475, 0.131, 18.899], [1.419, 10.446, 16.471], [2.867, 3.28, 18.554], [5.193, 2.327, 17.32], [1.046, 10.31, 23.555], [6.254, 3.165, 18.069], [2.83, 8.624, 16.592], [7.874, 0.099, 12.492], [10.264, 2.501, 12.055], [4.526, 10.098, 17.824], [5.566, 3.728, 19.31], [8.862, 4.424, 13.5], [8.989, 6.662, 13.749], [1.108, 9.653, 14.686], [9.388, 4.036, 16.281], [2.677, 5.15, 20.171], [8.011, 4.53, 20.497], [3.982, 10.362, 15.437], [8.993, 4.832, 18.513], [5.359, 1.591, 15.119], [0.868, 3.438, 14.263], [1.127, 7.097, 16.512], [7.027, 9.246, 19.842], [6.785, 4.37, 17.232], [10.669, 3.35, 18.338], [5.819, 0.022, 13.617], [4.203, 9.327, 16.539]]}, "notes_on_the_results": {"known_limit": "Where our DFT code holds a lanthanide's 4f shell in the core, it uses pslibrary's PAW files with an added f projector. That projector was set by agreement with VASP, so a repeat in VASP isn't wholly independent. "}, "run_times": ["melt and quench of 2 cells with the learned potential PET-MAD, 64 runs (166 atoms): 2,420 to 5,360 s each on 4 vCPUs (AMD EPYC, Intel Xeon).", "r²SCAN relaxation in our DFT code, 128 runs (166 atoms): 146 to 1,028 s each on 16 vCPUs (AMD EPYC, Intel Xeon).", "HSE06 single point in our DFT code, 4 runs (166 atoms): 544 to 955 s each on 16 vCPUs (AMD EPYC, Intel Xeon)."]}